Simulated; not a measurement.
{"formula": "SnS", "space_group": "Cmcm", "property": "effective masses", "method": {"name": "r²SCAN+rVV10 without spin–orbit coupling or phonons, as the bare bands' conductivity masses, averaged over each edge's carriers at 300 K", "program": "The DFT code and BoltzTraP2 26.3.1"}, "notes": ["The layers lie in the ac plane.", "A carrier's mass is the harmonic mean over directions.", "The distance to the next band is the least at one k-point, among the states within 0.1 eV of the edge.", "Coordinates of k are in the reciprocal axes of the conventional cell.", "The remaining notes are on the crystal's structure and ground state.", "A real form can lie above another if it is made at high pressure or temperature. DFT can also misrank two forms, as r²SCAN puts rutile above anatase, and hcp Co above bcc."], "caution": "Some of these results are doubtful; see the notes after them.", "structure": {"cell": {"a": 4.062, "b": 11.566, "c": 4.063}, "sites": [["Sn", "4c", 0, 0.1251, 0.25], ["S", "4c", 0, 0.3476, 0.25]], "relaxed_in": "r²SCAN+rVV10", "starting_structure": "a calculated one from the Materials Project"}, "values": {"electron_mass_mₑ": 0.22, "electron_masses_by_direction_mₑ": {"along b": 0.093, "along c": 0.67, "along a": 0.79}, "electron_mass_within_layers_mₑ": 0.73, "electron_density_of_states_mass_mₑ": 0.36, "effective_density_of_conduction_states_at_300_K_per_cm3": 5.5e+18, "conduction_bottom_at": "zone-boundary point k = (0, 1, 0)", "distance_to_the_next_conduction_band_eV": 2.73, "hole_mass_mₑ": 0.13, "hole_masses_by_direction_mₑ": {"along c": 0.061, "along a": 0.17, "along b": 0.62}, "hole_mass_within_layers_mₑ": 0.091, "hole_density_of_states_mass_mₑ": 0.28, "effective_density_of_valence_states_at_300_K_per_cm3": 3.7e+18, "valence_top_at": "near k = (0.42, 1, 0)", "distance_to_the_next_valence_band_eV": 1.37}, "measured": ["Measured on SnS (Pnma): electron mass 0.45 m_e (density-of-states, approximate).", "Measured on SnS (orthorhombic, Pnma): electron mass 0.45 m_e (density-of-states).", "Measured on SnS (orthorhombic, Pnma): hole mass 0.95 m_e (density-of-states).", "Measured on SnS (orthorhombic, Pnma): hole mass 0.2 m_e (single crystal, in the basal plane, infrared free-carrier reflection)."], "ground_state": {"method": "r²SCAN+rVV10", "program": "dft", "energy_above_hull_meV_per_atom": 23, "magnetic_order": "none"}, "notes_on_the_results": {"notes": ["The gap of these bands, 0.30 eV, is well under HSE06's with spin–orbit coupling, 0.55, so a light band's mass is probably too light.", "The remaining notes are on the crystal's structure and ground state.", "The crystal lies 23 meV per atom above another structure of this formula, a measured one (COD 8104281) in space group Pnma.", "In r²SCAN+rVV10, a gap as narrow as this crystal's is often half the real one, or less."], "on_the_method": {"known_error": "These bands' gap is far from HSE06's, which our tests don't cover, and a light band's mass can then be off by a factor of two or more."}}, "run_times": {"this_property": ["r²SCAN+rVV10 single point with band energies, 5 runs (4 atoms, 240 k-points): from 6 s (bands at 100 k-points) to 15 s (bands at 248 k-points) on 4 vCPUs, summing to 54 s.", "BoltzTraP2, band interpolation and Boltzmann transport (4 atoms, 2 bands, 554 irreducible k-points): 8 s on 4 vCPUs (Intel Xeon).", "Together these used 4.1 vCPU-minutes."]}}